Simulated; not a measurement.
{"material": "Im-3m Ta(110) on Cmcm LaRh(010)", "family": "joints between two conductors", "design": {"substrate": "LaRh", "film": "Ta", "fit": 1}, "method": "One abrupt interface between two stoichiometric slabs in vacuum, at 0 K, with the film strained to the substrate. Indices are on the axes of each space group's standard setting. Each crystal was relaxed beforehand in r²SCAN+rVV10 in VASP. The learned potential PET-MAD ranked its faces and endings, and with D3 chose the arrangement, and but for magnetic metals and some other magnets set the film's thinning and inner displacements and each slab's far face, which DFT holds as they are. r²SCAN+rVV10 in our DFT code (PAW, 480 eV, dipole correction) relaxed up to 6 Å on each side of the interface, and the same atoms of each slab alone, for up to three pairs of endings. The values are those of the pair with the highest work of separation less the cost of its two cuts, which is the potential's less what the bare slabs gain in DFT.", "check_against_measurements": {"summary": "The works were compared with published values for 30 pairs. The 6 pairs of solid elements, whose values rest on estimated surface energies, were 0.27 J/m² off (root mean square), but the 24 of a metal on a carbide, nitride or boride, mostly measured as liquid drops and then raised by 28% (the median by which the solid metals' calculated surface energies exceed their liquids' measured surface tensions), were 1.3 J/m² too high on average, and their differences hardly beat predicting none (1.15 against 1.26 J/m²). The work functions of 41 faces, nearly all of elements, were 0.31 eV off, and 0.11 eV too low on average. Works between other compounds, and the distance, are unchecked. About a fifth of the library was added after this comparison: most of its magnets, ordered alloys and semimetals, every crystal of over 24 atoms, and those with Pr, Nd or a noble gas.", "properties": {"work of separation": {"bar": "missed, with an error in a change of 1.18 J/m², against a bar of 0.45 and 1.44 for predicting no change", "least_change_taken_as_resolved": "1.45 J/m²"}, "contact potential": {"bar": "missed, with an error in a change of 0.41 eV, against a bar of 0.30 and 0.82 for predicting no change", "least_change_taken_as_resolved": "0.45 eV"}}}, "warnings": ["Nothing tests how far the two crystals would react in time, or whether this interface could be grown. Other faces, endings or oxygen contents can give very different values."], "caution": "Some of these results are doubtful; see the notes after them.", "substrate": {"formula": "LaRh", "space_group": "Cmcm", "lattice_lengths_A": [3.966, 11.513, 4.098], "face": "(010)", "cells_in_the_ending": 1, "outer_planes_before_relaxing": "La, Rh at 0.6 Å, Rh at 2.6 Å", "on_the_relaxed_bare_face": "each element's outermost atom lies at a depth of 0.0 Å for La and 0.6 Å for Rh", "bare_work_function_eV": 2.87}, "film": {"formula": "Ta", "space_group": "Im-3m", "lattice_lengths_A": [3.294, 3.294, 3.294], "face": "(110)", "cells_in_the_ending": 1, "outer_planes_before_relaxing": "Ta, Ta at 2.3 Å", "note": "The lattice lengths are the unstrained crystal's, and the bare levels the strained film's.", "bare_work_function_eV": 5.07}, "fit": "9 cells of Ta(110) on 4 of LaRh(010), with [1-12] along [100], in 65.0 Å² and 77 atoms; the film is strained by −1.7% and −4.2% in the plane and +3.2% along its normal", "values": {"work_of_separation_J_per_m2": 2.78, "shortest_distance_across_A": 2.51, "contact_potential_eV": 2.2}, "standard_errors": {}, "definitions": {"work_of_separation_J_per_m2": "The energy to part the interface into two relaxed slabs, with the film still strained.", "shortest_distance_across_A": "The shortest distance between an atom of the substrate and one of the film.", "contact_potential_eV": "The film's work function less the substrate's, on the bare faces that join."}, "search": ["the learned potential PET-MAD, with D3's dispersion, relaxed 32 placings, and has a work of separation of 3.01 J/m² for this one", "LaRh ends, before relaxing and in one cell of its face, in La, Rh at 0.6 Å, Rh at 2.6 Å"], "other_endings": [], "bonding": "shortest distance across 2.51 Å (Ta–Rh, the film's atom first); contacts within 1.17 times their covalent radii and 0.7 Å of both atoms' shortest: Ta–Rh 21.5 per nm² at 2.51–3.12 Å, Ta–La 6.2 per nm² at 3.28–3.37 Å", "structure": {"cell_A": [[7.932, 0.0, 0.0], [0.0, 8.196, 0.0], [0.0, 0.0, 34.56]], "symbols": "La Rh Rh La La Rh Rh La La Rh Rh La La Rh Rh La La Rh Rh La La Rh Rh La La Rh Rh La La Rh Rh La Ta Ta Ta Ta Ta Ta Ta Ta Ta Ta Ta Ta Ta Ta Ta Ta Ta Ta Ta Ta Ta Ta Ta Ta Ta Ta Ta Ta Ta Ta Ta Ta Ta Ta Ta Ta Ta Ta Ta Ta Ta Ta Ta Ta Ta", "substrate_atoms": 32, "positions_from_the_learned_potential_A": [[1.98, 1.03, 6.77], [3.95, 3.07, 7.35], [7.93, 1.02, 9.35], [1.98, 3.08, 9.88], [0.09, 0.92, 12.29], [1.84, 3.39, 13.34], [1.65, 0.81, 16.29], [3.88, 2.41, 15.3], [1.98, 5.13, 6.77], [3.95, 7.17, 7.35], [7.93, 5.12, 9.35], [1.98, 7.17, 9.88], [7.85, 5.01, 12.35], [2.24, 7.98, 13.59], [1.48, 3.9, 16.25], [4.1, 6.44, 15.26], [5.94, 1.03, 6.77], [7.92, 3.07, 7.35], [3.97, 1.02, 9.35], [5.94, 3.08, 9.88], [4.19, 1.09, 12.31], [5.68, 3.84, 13.55], [6.28, 7.95, 16.29], [7.39, 2.27, 15.13], [5.94, 5.13, 6.77], [7.92, 7.17, 7.35], [3.97, 5.12, 9.35], [5.94, 7.17, 9.88], [3.73, 5.18, 12.3], [6.13, 7.52, 13.34], [6.46, 4.84, 16.27], [0.55, 6.49, 15.17], [0.0, 3.02, 27.79], [1.32, 3.94, 25.5], [0.0, 3.02, 23.07], [1.33, 3.94, 20.66], [0.0, 3.03, 18.33], [0.0, 5.75, 27.79], [1.32, 6.67, 25.5], [0.0, 5.75, 23.07], [1.32, 6.67, 20.66], [0.02, 5.75, 18.34], [2.65, 4.84, 27.79], [3.97, 5.76, 25.5], [2.65, 4.84, 23.07], [3.95, 5.76, 20.67], [2.67, 4.9, 18.24], [5.29, 3.93, 27.79], [6.61, 4.85, 25.5], [5.29, 3.93, 23.07], [6.61, 4.84, 20.66], [5.28, 3.89, 18.26], [0.0, 0.29, 27.79], [1.32, 1.2, 25.5], [0.0, 0.29, 23.07], [1.33, 1.2, 20.66], [0.0, 0.29, 18.28], [2.65, 7.58, 27.79], [3.97, 0.29, 25.5], [2.65, 7.58, 23.07], [3.97, 0.29, 20.67], [2.66, 7.63, 18.25], [5.29, 6.66, 27.79], [6.61, 7.58, 25.5], [5.29, 6.67, 23.07], [6.61, 7.58, 20.66], [5.29, 6.62, 18.34], [2.65, 2.11, 27.79], [3.97, 3.02, 25.5], [2.65, 2.11, 23.07], [3.98, 3.02, 20.67], [2.65, 2.17, 18.34], [5.29, 1.2, 27.79], [6.61, 2.11, 25.5], [5.29, 1.2, 23.07], [6.62, 2.11, 20.66], [5.27, 1.16, 18.26]], "relaxed_positions_A": [[1.98, 1.03, 6.77], [3.95, 3.07, 7.35], [7.93, 1.02, 9.35], [1.98, 3.08, 9.88], [0.06, 0.94, 12.38], [1.85, 3.45, 13.36], [1.6, 0.84, 16.39], [3.86, 2.49, 15.46], [1.98, 5.13, 6.77], [3.95, 7.17, 7.35], [7.93, 5.12, 9.35], [1.98, 7.17, 9.88], [7.87, 5.03, 12.39], [2.18, 8.04, 13.73], [1.47, 3.92, 16.39], [4.05, 6.49, 15.45], [5.94, 1.03, 6.77], [7.92, 3.07, 7.35], [3.97, 1.02, 9.35], [5.94, 3.08, 9.88], [4.14, 1.07, 12.43], [5.75, 3.89, 13.7], [6.32, 7.91, 16.38], [7.39, 2.25, 15.22], [5.94, 5.13, 6.77], [7.92, 7.17, 7.35], [3.97, 5.12, 9.35], [5.94, 7.17, 9.88], [3.79, 5.16, 12.41], [6.1, 7.55, 13.35], [6.42, 4.83, 16.41], [0.51, 6.44, 15.21], [0.0, 3.02, 27.92], [1.32, 3.93, 25.63], [0.0, 3.02, 23.21], [1.32, 3.94, 20.81], [-0.0, 3.03, 18.46], [0.0, 5.75, 27.92], [1.32, 6.66, 25.63], [0.0, 5.75, 23.21], [1.33, 6.67, 20.8], [0.01, 5.74, 18.46], [2.64, 4.84, 27.92], [3.97, 5.75, 25.63], [2.65, 4.84, 23.21], [3.96, 5.75, 20.82], [2.65, 4.9, 18.41], [5.29, 3.93, 27.92], [6.61, 4.84, 25.63], [5.29, 3.93, 23.21], [6.61, 4.84, 20.82], [5.29, 3.86, 18.43], [0.0, 0.29, 27.92], [1.32, 1.2, 25.63], [0.0, 0.29, 23.21], [1.32, 1.18, 20.81], [-0.02, 0.29, 18.4], [2.64, 7.57, 27.92], [3.97, 0.29, 25.63], [2.65, 7.57, 23.21], [3.97, 0.28, 20.84], [2.66, 7.64, 18.38], [5.29, 6.66, 27.92], [6.61, 7.57, 25.63], [5.29, 6.66, 23.21], [6.61, 7.58, 20.81], [5.3, 6.6, 18.48], [2.64, 2.11, 27.92], [3.97, 3.02, 25.63], [2.65, 2.11, 23.21], [3.98, 3.01, 20.83], [2.63, 2.17, 18.49], [5.29, 1.2, 27.92], [6.61, 2.11, 25.63], [5.29, 1.2, 23.21], [6.6, 2.11, 20.8], [5.25, 1.13, 18.38]], "largest_force_eV_per_A": 0.052}, "notes_on_the_results": {"warnings": ["The joined cell has rearranged, moving an atom of Rh in LaRh by 2.0 Å, and another search could end elsewhere.", "In the joined cell, through much of the slab of LaRh, some distances between neighbours have changed by about 0.7 Å beyond any strain, so it may no longer have the structure that is named."]}, "run_times": ["structure search with the learned potential PET-MAD and D3 (77 atoms): 121 s on 16 vCPUs (AMD EPYC).", "r²SCAN+rVV10 relaxation of a slab in our DFT code, 3 runs (32 to 77 atoms): 61 to 307 s each on 16 vCPUs (Intel Xeon).", "r²SCAN+rVV10 single point of a slab in our DFT code, 3 runs (32 to 77 atoms): 49 to 163 s each on 16 vCPUs (Intel Xeon)."]}